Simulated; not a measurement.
{"formula": "Ba2MnWO6", "space_group": "Fm-3m", "property": "phonon spectrum", "method": {"name": "harmonic phonons by finite displacements in r²SCAN+U", "program": "The DFT code for the forces and phonopy 4.13 for the interpolation, with our own scripts for the force constants and sums", "known_error": "In our tests of r²SCAN on magnetic insulators, mostly with a U, the highest optical frequency at Γ, without any longitudinal shift, was typically 1% from the measured one and at worst 35% (17 crystals), and the entropy, which lacks the spins' part, up to 22% too low (4)."}, "notes": ["The force constants are from frozen waves at 4 distinct wavevectors, on a superlattice that is at least 11 Å across.", "Its magnetic state has less symmetry than its space group, as has any distortion that comes with it, which can split modes, and where it makes two kinds of one named point, the softer is listed.", "The LO–TO splitting is from Born charges and ε∞ found by perturbation theory with PBEsol+U, on the crystal as relaxed in PBEsol+U, with a U of 3.9 eV on Mn and 6.2 eV on W, so the longitudinal modes and the highest frequency are less sure than the rest.", "The sums over the modes are given whether or not the crystal survives to each temperature, and leave out anharmonicity, thermal expansion and the spins' part.", "An instability between the calculated wavevectors could be missed, as could a weak one to a uniform strain.", "The Debye temperature is that of a Debye spectrum with the same mean frequency, and can lie far from the usual one, which rests on the sound waves.", "The dispersion's lines are in the reciprocal axes of the conventional cell, and run from Γ up to the wave that doubles the primitive cell. A point with * is interpolated, which is least sure for the lowest branches, and can make a real mode imaginary. At ζ = 0 the longitudinal modes have their shift for that direction. The moments make some equivalent directions unlike. Each line is only one of those, and its indices don't say which.", "The values leave out spin–orbit coupling.", "The remaining notes are on the crystal's structure and ground state.", "In our tests on oxides of divalent Mn or Ni, the gap in r²SCAN with a U was mostly too narrow, by up to 1.8 eV.", "r²SCAN+U can choose the wrong magnetic order, or give one to a crystal that really has none."], "structure": {"cell": {"a": 8.223}, "sites": [["Ba", "8c", 0.25, 0.25, 0.25], ["Mn", "4a", 0, 0, 0], ["W", "4b", 0.5, 0.5, 0.5], ["O", "24e", 0.2656, 0, 0]], "relaxed_in": "r²SCAN+U (U = 1.7 eV on Mn and 3 eV on W)", "starting_structure": "a calculated one from the Materials Project"}, "values": {"has_imaginary_modes": false, "highest_frequency_cm-1": 815, "optical_frequencies_at_gamma_cm-1": [88, 88, 88, 111, 111, 111, 119, 119, 119, 184, 184, 186, 226, 227, 227, 292, 292, 292, 419, 419, 419, 556, 556, 573, 573, 573, 815], "frequencies_at_zone_boundary_cm-1": {"L": [74, 74, 87, 92, 92, 104, 126, 126, 143, 159, 159, 160, 201, 201, 204, 217, 263, 263, 315, 315, 403, 403, 417, 449, 516, 516, 597, 597, 731, 802], "X": [83, 83, 86, 88, 88, 116, 116, 118, 129, 142, 188, 189, 190, 211, 211, 240, 240, 263, 342, 342, 390, 390, 425, 454, 560, 561, 561, 574, 704, 796]}, "dispersion_cm-1": {"(ζ, 0, 0)": {"ζ = 0": [0, 0, 0, 88, 88, 88, 111, 111, 111, 119, 119, 136, 184, 185, 226, 227, 227, 238, 292, 292, 413, 419, 419, 419, 556, 556, 573, 573, 693, 815], "ζ = 1/2*": [61, 61, 99, 99, 100, 100, 104, 119, 119, 149, 149, 154, 191, 193, 198, 240, 241, 245, 311, 311, 408, 408, 420, 437, 555, 559, 568, 568, 706, 809], "ζ = 1": [83, 83, 86, 88, 88, 116, 116, 118, 129, 142, 188, 189, 190, 211, 211, 240, 240, 263, 342, 342, 390, 390, 425, 454, 560, 561, 561, 574, 704, 796]}, "(ζ, ζ, 0)": {"ζ = 0": [0, 0, 0, 88, 88, 88, 111, 111, 111, 119, 119, 136, 184, 184, 226, 227, 227, 238, 292, 292, 414, 419, 419, 419, 556, 556, 573, 573, 693, 815], "ζ = 1/2*": [66, 78, 85, 96, 99, 111, 123, 124, 146, 149, 156, 162, 194, 199, 208, 228, 255, 277, 303, 328, 382, 407, 436, 437, 514, 555, 568, 597, 720, 802], "ζ = 1": [83, 83, 86, 88, 88, 116, 116, 118, 129, 142, 188, 189, 190, 211, 211, 240, 240, 263, 342, 342, 390, 390, 425, 454, 560, 561, 561, 574, 704, 796]}, "(ζ, ζ, ζ)": {"ζ = 0": [0, 0, 0, 88, 88, 88, 111, 111, 111, 119, 119, 136, 184, 186, 226, 227, 227, 238, 292, 292, 413, 419, 419, 419, 556, 556, 573, 573, 693, 815], "ζ = 1/4*": [48, 48, 95, 98, 104, 104, 115, 119, 119, 130, 133, 133, 193, 194, 218, 231, 249, 249, 297, 298, 413, 413, 413, 436, 533, 533, 588, 588, 710, 811], "ζ = 1/2": [74, 74, 87, 92, 92, 104, 126, 126, 143, 159, 159, 160, 201, 201, 204, 217, 263, 263, 315, 315, 403, 403, 417, 449, 516, 516, 597, 597, 731, 802]}}, "density_of_states": {"bin_width_cm-1": 50, "percent_of_modes": [1, 15, 18, 13, 8, 6, 6, 4, 9, 0, 5, 9, 0, 0, 3, 1, 2]}, "mean_frequency_cm-1": 293, "mean_frequency_by_element_cm-1": {"Ba": 103, "Mn": 190, "W": 193, "O": 391}, "debye_temperature_of_the_mean_frequency_K": 562, "widest_gap_cm-1": 96, "branch_groups": [{"branches": 18, "range_cm-1": [0, 279], "kinetic_energy_percent": {"O": 39, "Ba": 33, "Mn": 16, "W": 12}}, {"branches": 6, "range_cm-1": [291, 454], "kinetic_energy_percent": {"O": 86, "W": 11}}, {"branches": 4, "range_cm-1": [514, 597], "kinetic_energy_percent": {"O": 97}}, {"branches": 1, "range_cm-1": [693, 731], "kinetic_energy_percent": {"O": 95}}, {"branches": 1, "range_cm-1": [795, 815], "kinetic_energy_percent": {"O": 100}}], "zero_point_energy_meV_per_atom": 54.5, "vibrational_free_energy_meV_per_atom": {"50 K": 54, "100 K": 52, "200 K": 39, "298 K": 17, "600 K": -88, "1000 K": -283}, "vibrational_entropy_J_per_K_mol_atoms": {"50 K": 2.2, "100 K": 7.6, "200 K": 17.4, "298 K": 25.0, "600 K": 40.5, "1000 K": 52.8}, "isochoric_heat_capacity_J_per_K_mol_atoms": {"50 K": 4.9, "100 K": 10.9, "200 K": 17.4, "298 K": 20.5, "600 K": 23.6, "1000 K": 24.4}, "isochoric_specific_heat_at_298_K_J_per_g_K": 0.336, "mean_on_site_force_constant_N_per_m": {"Ba": 100, "Mn": 126, "W": 592, "O": 180}, "rms_displacement_along_one_axis_at_298_K_Å": {"Ba": 0.081, "Mn": 0.073, "W": 0.056, "O": 0.094}, "rms_displacement_along_one_axis_at_0_K_Å": {"Ba": 0.036, "Mn": 0.042, "W": 0.026, "O": 0.061}}, "measured": ["The measured highest zone-centre phonon that isn't an LO mode is 810 cm⁻¹ (quoted by Andrews et al., Dalton Transactions, 2015).", "A measured frequency includes anharmonicity, which a harmonic one leaves out, and a mode that the measurement doesn't see can lie higher.", "Measured: highest zone-centre phonon 810 cm⁻¹ (powder, Raman)."], "ground_state": {"method": "r²SCAN+U", "program": "dft", "energy_above_hull_meV_per_atom": 0, "magnetic_order": "antiferromagnetic"}, "notes_on_the_results": {"notes": ["The optical frequencies at Γ are without the shift of the longitudinal modes, which takes none above the highest.", "The zone's boundary is listed only where a wave doubles the cell. The softest mode there has 63% of its kinetic energy on Ba and 28% on W, and moves the atoms mostly across the wavevector. Ba moves furthest.", "The forces are those of its calculated antiferromagnetic order at 0 K."]}, "run_times": {"this_property": ["r²SCAN+U single point (20 atoms, 108 k-points, spin-polarised): 31 s on 4 vCPUs (AMD EPYC).", "r²SCAN+U single point, 34 runs (spin-polarised): from 29 s (20 atoms, 108 k-points) to 2.5 min (40 atoms, 54 k-points) on 16 vCPUs, summing to 40 min.", "PBEsol+U single point, 2 runs (20 atoms, spin-polarised): 19 s (32 k-points) and 39 s (196 k-points) on 4 vCPUs (Intel Xeon).", "PBEsol+U relaxation (20 atoms, 32 k-points, spin-polarised, 5 steps): 18 s on 4 vCPUs (AMD EPYC 9R45).", "PBEsol+U single point with band energies, 2 runs (20 atoms, 196 k-points, spin-polarised): 27 s (bands at 21 k-points) and 41 s (bands at 40 k-points) on 4 vCPUs (Intel Xeon 6975P-C).", "PBEsol+U DFPT permittivity and Born charges with their ground state (20 atoms, 64 k-points, 128-point k-mesh for the field's response in a reduced basis, spin-polarised): 2.2 min on one H100 GPU.", "phonopy, phonon spectrum and thermal properties from given force constants (10 atoms): 6 s on 4 vCPUs (AMD EPYC).", "phonopy, phonon density of states from given force constants (10 atoms): 4 s on 4 vCPUs (AMD EPYC).", "phonopy, phonon dispersion from given force constants (10 atoms): 2 s on 4 vCPUs (AMD EPYC).", "Together these used 11 vCPU-hours and 2.2 min of an H100."]}}